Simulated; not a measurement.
{"formula": "Ti9Fe2Ru18B8", "space_group": "P4/mbm", "property": "orbital make-up of the electronic states", "method": {"name": "r²SCAN, with Löwdin's projections of the states", "program": "our DFT code", "known_error": "In our tests on 61 crystals, our DFT code and VASP agreed within 0.05 eV on a centre and 1 point on a share nine times in ten, but another choice of orbitals often changes a share by 10 to 60% of itself, and typically moves a centre by 0.1 eV, or by 0.3 for an early metal's d and 0.7 for a metal's p."}, "notes": ["Our DFT code projects the states on free atoms' orbitals, made orthogonal by Löwdin's method, and our own script averages over energy, so counts and shares are approximate.", "A shell's centre is the mean energy of the middle 80% of its filled states, over all its element's atoms, and its marks are the means around their 10% and 90% points. Its count includes its share of the bonds, so a formally empty shell has one too.", "Energies are from the Fermi level, and states are counted down to −12 eV, or −17 for Ti 3d and B 2p. A shell may have gaps between its marks, so its centre is a mean and needn't be a level. Weight in a distant band can pull a mark far out, and the centre too.", "Densities of states are of both spins, and are converged to about 5%, except beside narrow peaks and in dips. Those at the Fermi level are averaged over about 0.1 eV, so beside a steep edge they take in its tail.", "The rest of the states lies in shells that aren't named, such as most elements' outer s, or in no orbital, as between the atoms. Most metals' empty p shells aren't projected on, so their neighbours' counts and shares take in part of that weight.", "The remaining notes are on the crystal's structure and ground state.", "r²SCAN puts the magnetic metals Cr, Fe and Co too low in energy beside many of their compounds, so one that has been made can seem unstable, most of all where that element is among its competing phases.", "r²SCAN can give a metal moments that are too large, or that the real one lacks, and can choose the wrong order."], "structure": {"cell": {"a": 17.518, "c": 2.979}, "sites": [["Ti", "2a", 0, 0, 0], ["Ti", "4g", 0.1725, 0.6725, 0], ["Ti", "4g", 0.3026, 0.8026, 0], ["Ti", "8i", 0.0358, 0.8126, 0], ["Fe", "4g", 0.0512, 0.5512, 0], ["Ru", "4h", 0.4203, 0.9203, 0.5], ["Ru", "8j", 0.0521, 0.6708, 0.5], ["Ru", "8j", 0.0685, 0.0989, 0.5], ["Ru", "8j", 0.081, 0.2555, 0.5], ["Ru", "8j", 0.1685, 0.7899, 0.5], ["B", "8i", 0.0372, 0.3361, 0], ["B", "8i", 0.1205, 0.1703, 0]], "relaxed_in": "r²SCAN", "starting_structure": "a measured one from the Crystallography Open Database"}, "values": {"filled_shells": {"Ti 3d": {"electrons_per_atom": 2.7, "centre_eV": -2.19, "lower_mark_eV": -4.5, "upper_mark_eV": -0.6}, "Fe 3d": {"electrons_per_atom": 6.4, "centre_eV": -3.57, "lower_mark_eV": -5.2, "upper_mark_eV": -1.1}, "Ru 4d": {"electrons_per_atom": 7.3, "centre_eV": -2.86, "lower_mark_eV": -5.5, "upper_mark_eV": -0.8}, "B 2p": {"electrons_per_atom": 2.5, "centre_eV": -4.3, "lower_mark_eV": -6.2, "upper_mark_eV": -1.3}}, "states_at_the_fermi_level_per_eV_per_atom": 0.28, "mean_states_per_eV_per_atom_in_ranges_from_the_fermi_level": {"−1.5 to 0 eV": 0.86, "−0.3 to 0 eV": 0.51, "0 to 0.3 eV": 0.3, "0 to 1.5 eV": 0.55}, "shares_at_the_fermi_level_percent": {"Ru 4d": 55, "Ti 3d": 20, "B 2p": 6, "Fe 3d": 6, "the rest": 13}, "states_at_the_fermi_level_per_eV_per_atom_of_its_element": {"Ti 3d": 0.23, "Fe 3d": 0.28, "Ru 4d": 0.31, "B 2p": 0.083}}, "ground_state": {"method": "r²SCAN", "program": "our DFT code", "energy_above_hull_meV_per_atom": 2, "magnetic_order": "antiferromagnetic"}, "notes_on_the_results": {"notes": ["Within 1.5 eV of the Fermi level the density of states, per eV and atom and averaged over about 0.1 eV, is highest (1.43) at the upper end of that range. Within 1.5 eV of the Fermi level it is lowest (0.18) at +0.70 eV.", "The remaining notes are on the crystal's structure and ground state.", "Against the structure on which the magnetic orders were first compared, the lowest one's relaxation shifts atoms by up to 0.08 Å."]}, "run_times": {"this_property": ["Our DFT code, r²SCAN single point with density of states (148 atoms, 54 k-points, 176-point k-mesh for the density of states, spin-polarised): 3.4 h on 32 vCPUs (Intel Xeon)."]}}